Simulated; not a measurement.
{"formula": "Co4Ga3Ge", "space_group": "P4/mmm", "property": "orbital make-up of the electronic states", "method": {"name": "r²SCAN, with Löwdin's projections of the states", "program": "our DFT code", "known_error": "In our tests on 61 crystals, our DFT code and VASP agreed within 0.05 eV on a centre and 1 point on a share nine times in ten, but another choice of orbitals often changes a share by 10 to 60% of itself, and typically moves a centre by 0.1 eV, or by 0.3 for an early metal's d and 0.7 for a metal's p."}, "notes": ["Our DFT code projects the states on free atoms' orbitals, made orthogonal by Löwdin's method, and our own script averages over energy, so counts and shares are approximate.", "A shell's centre is the mean energy of the middle 80% of its filled states, over all its element's atoms, and its marks are the means around their 10% and 90% points. Its count includes its share of the bonds, so a formally empty shell has one too.", "Energies are from the Fermi level, and states are counted down to −12 eV, or −17 for Ga 4s, Ga 4p, Ge 4s and Ge 4p. A shell may have gaps between its marks, so its centre is a mean and needn't be a level. Weight in a distant band can pull a mark far out, and the centre too.", "Densities of states are of both spins, and are converged to about 5%, except beside narrow peaks and in dips. Those at the Fermi level are averaged over about 0.1 eV, so beside a steep edge they take in its tail.", "The rest of the states lies in shells that aren't named, such as most elements' outer s, or in no orbital, as between the atoms. Most metals' empty p shells aren't projected on, so their neighbours' counts and shares take in part of that weight.", "The remaining notes are on the crystal's structure and ground state.", "r²SCAN puts the magnetic metals Cr, Fe and Co too low in energy beside many of their compounds, so one that has been made can seem unstable, most of all where that element is among its competing phases.", "r²SCAN can give a metal moments that are too large, or that the real one lacks, and can choose the wrong order."], "caution": "The crystal's structure or ground state is in some doubt; see the notes after the results.", "values": {"filled_shells": {"Co 3d": {"electrons_per_atom": 8.0, "centre_eV": -1.88, "lower_mark_eV": -4.1, "upper_mark_eV": -0.7}, "Ga 4s": {"electrons_per_atom": 1.0, "centre_eV": -7.83, "lower_mark_eV": -10.9, "upper_mark_eV": -4.4}, "Ga 4p": {"electrons_per_atom": 2.4, "centre_eV": -4.68, "lower_mark_eV": -9.4, "upper_mark_eV": -1.5}, "Ge 4s": {"electrons_per_atom": 1.3, "centre_eV": -10.02, "lower_mark_eV": -13.0, "upper_mark_eV": -4.7}, "Ge 4p": {"electrons_per_atom": 2.9, "centre_eV": -5.19, "lower_mark_eV": -9.7, "upper_mark_eV": -1.8}}, "states_at_the_fermi_level_per_eV_per_atom": 0.34, "mean_states_per_eV_per_atom_in_ranges_from_the_fermi_level": {"−1.5 to 0 eV": 1.24, "−0.3 to 0 eV": 0.42, "0 to 0.3 eV": 0.31, "0 to 1.5 eV": 0.44}, "shares_at_the_fermi_level_percent": {"Co 3d": 69, "Ga 4p": 14, "Ge 4p": 5, "Ge 4s": 3, "Ga 4s": 3, "the rest": 7}, "states_at_the_fermi_level_per_eV_per_atom_of_its_element": {"Co 3d": 0.47, "Ga 4s": 0.025, "Ga 4p": 0.12, "Ge 4s": 0.085, "Ge 4p": 0.14}}, "structure": {"cell": {"a": 2.87, "c": 11.392}, "sites": [["Co", "2g", 0, 0, 0.1241], ["Co", "2g", 0, 0, 0.3782], ["Ga", "1c", 0.5, 0.5, 0], ["Ga", "2h", 0.5, 0.5, 0.2476], ["Ge", "1d", 0.5, 0.5, 0.5]], "relaxed_in": "r²SCAN", "starting_structure": "a calculated one from the Alexandria database"}, "ground_state": {"method": "r²SCAN", "program": "our DFT code", "energy_above_hull_meV_per_atom": 52, "magnetic_order": "ferrimagnetic", "kind_of_order_is_decided_in_this_method": false}, "notes_on_the_results": {"notes": ["Within 1.5 eV of the Fermi level the density of states, per eV and atom and averaged over about 0.1 eV, is highest (2.18) at the lower end of that range. Within 1.5 eV of the Fermi level it is lowest (0.29) at +0.60 eV.", "The remaining notes are on the crystal's structure and ground state.", "The magnetic order is undecided, since the lowest states are too close to rank with confidence.", "In its magnetic order, a distortion shifts atoms by up to 0.01 Å, which is averaged out in the structure that is given."]}, "run_times": {"this_property": ["Our DFT code, r²SCAN single point with density of states (8 atoms, 432 k-points, 3,174-point k-mesh for the density of states, spin-polarised): 88 s on 16 vCPUs (Intel Xeon)."]}}